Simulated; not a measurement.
{"material": "amorphous Lu₀.₉Hf₀.₁O₀.₉₄N₀.₄ on 4H-SiC", "family": "amorphous insulators on GaN and silicon carbide", "design": {"channel": "4H-SiC", "host": "Lu", "guest": "Hf", "share": 0.1, "nitrogen": 0.3}, "what": "one cell of amorphous Lu₀.₉Hf₀.₁O₀.₉₄N₀.₄", "formula": "Hf4Lu39N17O41", "method": "Quenched from the melt with the learned potential PET-MAD, which also gave the vibrations, and relaxed with its cell in r²SCAN (our DFT code). The gap with vibrations is from one snapshot, so its difference from the gap at rest is noisy. A gap is at Γ. It passes over one filled level for every 20 anions, and up to as many empty ones that are spread over fewer than ten atoms. The optical permittivity is from r²SCAN in VASP.", "check_against_measurements": {"summary": "Barriers for holes were compared with 18 photoemission values from three groups, mostly of simple oxides on GaN. A change of insulator within one group's values was 0.63 eV off, against 1.03 eV for predicting no change, but among the metal oxides alone it was hardly better than predicting no change. Barriers for electrons failed the same check (1.6 eV off, no better than no change), and oxynitrides, the interface's own dipole and the other properties are unchecked.", "properties": {"barrier for holes": {"bar": "missed, with an error in a change of 0.63 eV, where 0.5 was allowed and predicting no change gives 1.03", "least_change_taken_as_resolved": "0.65 eV"}}, "failed": {"barrier for electrons": "an error in a change of 1.63 eV, against a bar of 0.50 and 1.60 for predicting no change"}}, "known_limit": "Against 12 measured cases on GaN and SiC, ten of this method's conduction edges were within about 0.8 eV, as often high as low. MgO's was about 3 eV too low, and that of an oxide of Al and Ti 1.5 eV too high. So a change in the barrier for electrons between insulators was no better than predicting none.", "caveats": ["By our own rule, a cell is partly crystallised if its cations' strongest Bragg peak is over half a perfect crystal's. Glassy ones have 0.15 to 0.4 of it, and some lie between.", "The hybrid's gaps of these glasses can miss those of real films by about 2 eV either way. Silica's is 9.9 eV against a measured 8.9 (Afanas'ev and Stesmans, 2000), and MgO's barriers on GaN are 2.3 eV for holes and 0.1 for electrons, against a measured 1.2 and 2.8 (Supardan and colleagues, 2019)."], "quench_ps": 14.4, "partly_crystallised": true, "density_g_cm3": 9.585, "optical_permittivity_zz": 4.484, "gap_ev": {"r2scan": 2.464, "hse06": 3.288, "dielectric_dependent_pbe0": 3.808, "dielectric_dependent_pbe0_with_vibrations": 3.831}, "cations": {"Hf": {"anions_around": 5.5, "median_bond_angstrom": 2.12}, "Lu": {"anions_around": 5.641, "median_bond_angstrom": 2.233}}, "largest_force_left_ev_angstrom": 0.024, "structure_from_learned_potential": {"lattice_angstrom": [[11.417, 0.0, 0.0], [0.0, 11.417, 0.0], [0.0, 0.0, 11.417]], "sites_fractional": [["O", 0.4377, 0.2819, 0.2554], ["N", 0.828, 0.7754, 0.7149], ["O", 0.6411, 0.6848, 0.0605], ["O", 0.0767, 0.0201, 0.4321], ["Lu", 0.003, 0.687, 0.3105], ["N", 0.9324, 0.8546, 0.2456], ["O", 0.0263, 0.2559, 0.8955], ["O", 0.1842, 0.7537, 0.3233], ["N", 0.7114, 0.8738, 0.3754], ["Hf", 0.3112, 0.4774, 0.997], ["Lu", 0.6634, 0.0169, 0.955], ["O", 0.8562, 0.1091, 0.3659], ["O", 0.0882, 0.5193, 0.6661], ["Lu", 0.54, 0.27, 0.0961], ["O", 0.7528, 0.3279, 0.4546], ["O", 0.9934, 0.9834, 0.8815], ["Lu", 0.1355, 0.4143, 0.4972], ["O", 0.7648, 0.1769, 0.9847], ["Lu", 0.2823, 0.3833, 0.2582], ["O", 0.0007, 0.2786, 0.501], ["Lu", 0.5901, 0.357, 0.3543], ["Lu", 0.3754, 0.2982, 0.5898], ["Lu", 0.495, 0.473, 0.8043], ["Lu", 0.8805, 0.1525, 0.8267], ["O", 0.2013, 0.3471, 0.0712], ["Lu", 0.6586, 0.0768, 0.3618], ["Lu", 0.1267, 0.1255, 0.5919], ["Lu", 0.6029, 0.1681, 0.6643], ["N", 0.096, 0.3724, 0.3025], ["O", 0.3371, 0.8324, 0.8108], ["Lu", 0.4639, 0.773, 0.9353], ["N", 0.5031, 0.0982, 0.0085], ["N", 0.8674, 0.3864, 0.1809], ["Lu", 0.1034, 0.3868, 0.7925], ["Hf", 0.8539, 0.1844, 0.5403], ["O", 0.5816, 0.5081, 0.4854], ["Hf", 0.9034, 0.9296, 0.3989], ["Lu", 0.6977, 0.6653, 0.4345], ["Lu", 0.7613, 0.53, 0.1215], ["Lu", 0.0356, 0.6672, 0.954], ["O", 0.5336, 0.8505, 0.5805], ["Lu", 0.8924, 0.4309, 0.3705], ["N", 0.9868, 0.8037, 0.5032], ["O", 0.6643, 0.5437, 0.7767], ["Lu", 0.8328, 0.2056, 0.1546], ["Lu", 0.9573, 0.6448, 0.606], ["Lu", 0.3854, 0.9998, 0.1212], ["Lu", 0.1422, 0.1752, 0.0391], ["N", 0.3901, 0.6056, 0.8963], ["O", 0.8117, 0.5581, 0.538], ["O", 0.7042, 0.0692, 0.5455], ["O", 0.5437, 0.3425, 0.676], ["N", 0.4302, 0.3501, 0.9427], ["O", 0.6642, 0.2165, 0.2367], ["O", 0.0637, 0.6146, 0.1398], ["O", 0.3185, 0.4432, 0.4393], ["N", 0.255, 0.1216, 0.2187], ["N", 0.8005, 0.623, 0.2827], ["N", 0.3277, 0.5446, 0.1606], ["O", 0.2586, 0.0585, 0.9542], ["Lu", 0.1779, 0.913, 0.8701], ["Lu", 0.0428, 0.4297, 0.1341], ["O", 0.0214, 0.5529, 0.4425], ["N", 0.4027, 0.8059, 0.1127], ["Lu", 0.7043, 0.4343, 0.6222], ["N", 0.9458, 0.0795, 0.6497], ["Lu", 0.3766, 0.9338, 0.6517], ["Lu", 0.6876, 0.9008, 0.6753], ["Lu", 0.2584, 0.6509, 0.7465], ["O", 0.5944, 0.4555, 0.1798], ["O", 0.1195, 0.8224, 0.029], ["Lu", 0.3906, 0.1686, 0.8773], ["O", 0.3658, 0.5046, 0.667], ["O", 0.6171, 0.8443, 0.8498], ["O", 0.7068, 0.0572, 0.7812], ["O", 0.1751, 0.9572, 0.6683], ["O", 0.2456, 0.2146, 0.4604], ["O", 0.5095, 0.6853, 0.3556], ["O", 0.2018, 0.2899, 0.675], ["Lu", 0.407, 0.5907, 0.5022], ["Lu", 0.4994, 0.6273, 0.1763], ["O", 0.8645, 0.6092, 0.972], ["N", 0.422, 0.1157, 0.6976], ["Lu", 0.4923, 0.8664, 0.3957], ["N", 0.0025, 0.1181, 0.1447], ["Lu", 0.1765, 0.8563, 0.4752], ["O", 0.0915, 0.7504, 0.7881], ["Lu", 0.736, 0.6908, 0.8618], ["Lu", 0.2357, 0.7208, 0.1541], ["Lu", 0.0881, 0.1666, 0.3134], ["Hf", 0.3723, 0.1261, 0.3557], ["N", 0.494, 0.0164, 0.2819], ["O", 0.5109, 0.213, 0.4651], ["O", 0.3384, 0.9664, 0.4636], ["O", 0.7877, 0.2705, 0.6867], ["Lu", 0.9686, 0.9456, 0.0786], ["O", 0.153, 0.5241, 0.9101], ["O", 0.295, 0.7314, 0.5749], ["Lu", 0.7514, 0.804, 0.1985], ["Lu", 0.9783, 0.8968, 0.7019], ["O", 0.7835, 0.9265, 0.0632]]}, "structure_after_r2scan": {"lattice_angstrom": [[11.753, -0.017, -0.413], [-0.017, 11.406, -0.263], [-0.413, -0.263, 10.917]], "sites_fractional": [["O", 0.4559, 0.2927, 0.2291], ["N", 0.8187, 0.7925, 0.6972], ["O", 0.6202, 0.6898, 0.0574], ["O", 0.0933, 0.018, 0.4377], ["Lu", 0.01, 0.6966, 0.3072], ["N", 0.9349, 0.8596, 0.2394], ["O", 0.9948, 0.2759, 0.8882], ["O", 0.1932, 0.7496, 0.3326], ["N", 0.7416, 0.8828, 0.386], ["Hf", 0.3011, 0.4582, 0.9923], ["Lu", 0.6454, 0.0142, 0.9327], ["O", 0.876, 0.1227, 0.3579], ["O", 0.1179, 0.5213, 0.6538], ["Lu", 0.5573, 0.2709, 0.08], ["O", 0.7607, 0.3445, 0.4542], ["O", 0.0063, 0.0068, 0.8781], ["Lu", 0.1295, 0.4086, 0.4753], ["O", 0.7527, 0.1749, 0.9824], ["Lu", 0.289, 0.3453, 0.25], ["O", 0.0154, 0.2876, 0.5777], ["Lu", 0.5868, 0.3476, 0.3601], ["Lu", 0.3693, 0.3235, 0.6132], ["Lu", 0.5056, 0.4893, 0.8288], ["Lu", 0.8578, 0.1553, 0.8255], ["O", 0.1999, 0.3217, 0.0569], ["Lu", 0.6659, 0.0578, 0.3325], ["Lu", 0.1252, 0.1241, 0.6101], ["Lu", 0.594, 0.1791, 0.6581], ["N", 0.0994, 0.3409, 0.293], ["O", 0.3343, 0.8227, 0.8214], ["Lu", 0.4611, 0.7755, 0.9646], ["N", 0.4994, 0.0937, 0.0103], ["N", 0.8694, 0.4, 0.1614], ["Lu", 0.0855, 0.3746, 0.7672], ["Hf", 0.854, 0.2029, 0.5319], ["O", 0.582, 0.5072, 0.4937], ["Hf", 0.9235, 0.9424, 0.4067], ["Lu", 0.6896, 0.684, 0.4503], ["Lu", 0.7591, 0.5391, 0.0973], ["Lu", 0.0295, 0.6589, 0.95], ["O", 0.5609, 0.8294, 0.551], ["Lu", 0.8593, 0.4674, 0.3591], ["N", 0.0002, 0.8016, 0.502], ["O", 0.6686, 0.5624, 0.7943], ["Lu", 0.8401, 0.2137, 0.1594], ["Lu", 0.9731, 0.645, 0.603], ["Lu", 0.3818, 0.0226, 0.134], ["Lu", 0.1099, 0.1632, 0.9903], ["N", 0.3805, 0.6049, 0.9232], ["O", 0.8119, 0.5677, 0.5443], ["O", 0.6925, 0.1112, 0.5144], ["O", 0.5522, 0.3543, 0.6971], ["N", 0.4332, 0.3502, 0.9368], ["O", 0.6758, 0.216, 0.2368], ["O", 0.0666, 0.6057, 0.1395], ["O", 0.3108, 0.4349, 0.4447], ["N", 0.2725, 0.1318, 0.2543], ["N", 0.7935, 0.6315, 0.2799], ["N", 0.3228, 0.5258, 0.1664], ["O", 0.2562, 0.0561, 0.9622], ["Lu", 0.1845, 0.902, 0.8731], ["Lu", 0.046, 0.4184, 0.1242], ["O", 0.0131, 0.5498, 0.4283], ["N", 0.3928, 0.8185, 0.1469], ["Lu", 0.7058, 0.4474, 0.6373], ["N", 0.914, 0.0527, 0.613], ["Lu", 0.4328, 0.8973, 0.6757], ["Lu", 0.7172, 0.9291, 0.6038], ["Lu", 0.2606, 0.6414, 0.7495], ["O", 0.6117, 0.4545, 0.171], ["O", 0.1126, 0.8153, 0.0283], ["Lu", 0.3745, 0.1655, 0.8681], ["O", 0.3809, 0.5113, 0.6754], ["O", 0.574, 0.8501, 0.8347], ["O", 0.7024, 0.0538, 0.7591], ["O", 0.1621, 0.9561, 0.6833], ["O", 0.2404, 0.2152, 0.5022], ["O", 0.5149, 0.6711, 0.3506], ["O", 0.2231, 0.2605, 0.7524], ["Lu", 0.4114, 0.5854, 0.4973], ["Lu", 0.4975, 0.5985, 0.1691], ["O", 0.8564, 0.6511, 0.9757], ["N", 0.4396, 0.0941, 0.701], ["Lu", 0.4508, 0.8492, 0.3611], ["N", 1.0, 0.1137, 0.1248], ["Lu", 0.1859, 0.8534, 0.501], ["O", 0.0833, 0.7377, 0.7782], ["Lu", 0.729, 0.7349, 0.8539], ["Lu", 0.2374, 0.709, 0.157], ["Lu", 0.0986, 0.1481, 0.299], ["Hf", 0.3718, 0.1101, 0.4114], ["N", 0.49, 0.0209, 0.3127], ["O", 0.4837, 0.243, 0.4824], ["O", 0.3437, 0.9488, 0.4821], ["O", 0.789, 0.2781, 0.6933], ["Lu", 0.9584, 0.9359, 0.0634], ["O", 0.1394, 0.5096, 0.9084], ["O", 0.317, 0.7296, 0.5854], ["Lu", 0.7576, 0.802, 0.1964], ["Lu", 0.9743, 0.8968, 0.702], ["O", 0.7736, 0.9032, 0.0245]]}, "run_times": ["r²SCAN and HSE06 on the channel's crystal in our DFT code (8 atoms): 8 s on 16 vCPUs (Intel Xeon).", "melt, quench and vibrations of the glass with PET-MAD, 6 runs (101 atoms): 1,568 to 1,692 s each on 4 vCPUs (AMD EPYC).", "r²SCAN relaxation of the glass in our DFT code, 6 runs (101 atoms): 495 to 1,159 s each on 16 vCPUs (AMD EPYC, Intel Xeon).", "levels of the glass in our DFT code, once with HSE06 and twice with dielectric-dependent PBE0, 6 runs (101 atoms): 667 to 1,086 s each on 16 vCPUs (AMD EPYC, Intel Xeon).", "melt and quench of the insulator on the channel with PET-MAD, 10 runs (277 atoms): 819 to 1,585 s each on 16 vCPUs (AMD EPYC, Intel Xeon).", "r²SCAN relaxation of the stack in our DFT code, 10 runs (373 atoms): 244 to 989 s each on 16 vCPUs (AMD EPYC, Intel Xeon)."]}